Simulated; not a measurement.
{"formula": "BaSnS3", "space_group": "Pnma", "property": "Mössbauer parameters", "of": {"nucleus": "119Sn"}, "method": {"name": "r²SCAN+rVV10", "program": "dft", "known_error": "In our tests its isomer shifts missed 27 measured ones by 0.12 mm/s on average, and its splittings were typically a quarter off, and too large for tin(II)."}, "notes": ["The parameters are for atoms at rest. The splitting has the sign of eQVzz, for the excited nucleus's tabulated quadrupole moment Q of −132 mb (Stone, IAEA, INDC(NDS)-0833, 2021).", "The isomer shift is against CaSnO₃ or SnO₂, from the density at the nucleus by a straight line that is fitted to measured shifts. How well it ranks similar crystals hasn't been tested.", "Spin–orbit coupling is left out, which can move the gradients at and beside Sn. In our tests it moved some heavy elements' by next to nothing, and Bi's in Bi₂Se₃ by over half.", "The remaining notes are on the crystal's structure and ground state.", "The gap in r²SCAN+rVV10 is typically 20 to 30% too narrow, by our tests."], "values": {"sites": {"Sn": {"isomer_shift_mm_per_s": 1.16, "quadrupole_splitting_mm_per_s": 0.72, "Vzz_1e21_V_per_m2": -8.34, "asymmetry": 0.51, "Vzz_axis": "towards a neighbouring S"}}}, "structure": {"cell": {"a": 8.535, "b": 3.933, "c": 14.557}, "sites": [["Ba", "4c", 0.077, 0.25, 0.174], ["Sn", "4c", 0.3322, 0.25, 0.9427], ["S", "4c", 0.2104, 0.25, 0.7902], ["S", "4c", 0.3387, 0.25, 0.5025], ["S", "4c", 0.4718, 0.25, 0.1011]], "relaxed_in": "r²SCAN+rVV10", "starting_structure": "a calculated one from the Materials Project"}, "ground_state": {"method": "r²SCAN+rVV10", "program": "dft", "energy_above_hull_meV_per_atom": 0, "magnetic_order": "none"}, "notes_on_the_results": {"notes": ["By Löwdin's projections, Sn's valence shell holds 1.17 s and 1.96 p electrons, of which the p orbital along the axis of Vzz holds 0.67 electrons, and the two across it 0.65 each on average. These counts move charge from anions to cations, so they compare only between sites with like neighbours, and to about 0.03 electron. So small an imbalance says little about the gradient. In a few test crystals an s electron was worth about +3.6 mm/s of shift, and a p electron −0.4."]}, "run_times": {"this_property": ["r²SCAN+rVV10 single point with electric field gradients (20 atoms, 84 k-points): 14 s on 16 vCPUs (AMD EPYC).", "r²SCAN+rVV10 single point (20 atoms, 84 k-points): 24 s on 16 vCPUs (Intel Xeon).", "Together these used 10 vCPU-minutes."]}}